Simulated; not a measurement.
{"formula": "ScInF4", "space_group": "C2/c", "property": "Seebeck coefficient against doping and temperature", "of": {"carriers": "electrons"}, "method": {"name": "Boltzmann equation at a constant relaxation time, on r²SCAN's bands with spin–orbit coupling", "program": "The DFT code and BoltzTraP2 26.3.1", "known_error": "In our only tests with gaps over 1 eV in r²SCAN, on three oxides and TiCoSb, whose gaps reach 2.2 eV, it fell short of all 14 measured coefficients, typically by a third."}, "notes": ["BoltzTraP2 interpolated the bands from 216 k-points that symmetry leaves distinct, and misses further points near the edges by about 1 meV.", "Each mass is that of one parabolic band with as many electrons and the same conductivity or Seebeck coefficient.", "While one sign of carrier conducts, the coefficient depends on how the relaxation time changes with energy, and not on its length. The second set of values has scattering in proportion to the density of states, which in doped crystals missed measurements by more, nearly always falling short, and sometimes had the wrong sign.", "Doping only moves the Fermi level in the static crystal's bands, which is crude at 10²¹ per cm³. Phonon drag and polarons are left out, and whether the crystal can be so doped or so heated isn't calculated.", "The remaining notes are on the crystal's structure and ground state.", "The gap of a halide in r²SCAN is typically 25 to 35% too narrow, by our tests."], "caution": "Some of these results are doubtful; see the notes after them.", "values": {"net_doping_per_cm3": [1e+18, 1e+19, 1e+20, 1e+21], "seebeck_coefficient_microvolt_per_K": {"300 K": [-654, -456, -259, -80], "600 K": [-732, -534, -336, -153], "900 K": [-788, -590, -392, -204]}, "seebeck_coefficient_with_scattering_by_density_of_states_microvolt_per_K": {"300 K": [-628, -431, -238, -62], "600 K": [-694, -496, -298, -101], "900 K": [-732, -533, -335, -138]}, "seebeck_coefficient_by_axis_microvolt_per_K": {"best conducting": {"300 K": [-655, -457, -259, -78], "600 K": [-728, -530, -332, -147], "900 K": [-781, -583, -386, -196]}, "second": {"300 K": [-655, -457, -260, -81], "600 K": [-733, -534, -337, -154], "900 K": [-788, -590, -392, -204]}, "third": {"300 K": [-586, -389, -199, -240], "600 K": [-884, -687, -497, -327], "900 K": [-926, -728, -530, -324]}}, "conductivity_over_relaxation_time_1e18_per_ohm_m_s": {"300 K": [0.011, 0.11, 1.1, 9.7], "600 K": [0.0096, 0.096, 0.95, 8.8], "900 K": [0.0082, 0.082, 0.81, 7.5]}, "conductivity_over_relaxation_time_by_axis_1e18_per_ohm_m_s": {"best conducting": {"300 K": [0.018, 0.18, 1.8, 17], "600 K": [0.016, 0.16, 1.6, 15], "900 K": [0.013, 0.13, 1.3, 12]}, "second": {"300 K": [0.013, 0.13, 1.3, 12], "600 K": [0.012, 0.12, 1.2, 11], "900 K": [0.01, 0.1, 1.0, 9.6]}, "third": {"300 K": [0.0003, 0.0029, 0.025, 0.14], "600 K": [0.00037, 0.0037, 0.037, 0.53], "900 K": [0.00064, 0.0065, 0.066, 0.78]}}, "fermi_level_above_the_conduction_band_bottom_eV": {"300 K": [-0.14, -0.08, -0.01, 0.09], "600 K": [-0.32, -0.2, -0.08, 0.07], "900 K": [-0.54, -0.36, -0.18, 0.02]}, "conductivity_mass_in_electron_masses": {"300 K": [2.6, 2.7, 2.7, 2.9], "600 K": [2.9, 2.9, 3.0, 3.2], "900 K": [3.5, 3.5, 3.5, 3.8]}, "seebeck_mass_in_electron_masses": {"300 K": [3.5, 3.5, 3.4, 2.8], "600 K": [3.2, 3.2, 3.2, 3.2], "900 K": [3.3, 3.3, 3.3, 3.3]}, "highest_power_factor_over_relaxation_time_1e10_W_per_m_K2_s": {"300 K": 8.7, "600 K": 21, "900 K": 31}, "doping_at_that_power_factor_per_cm3": {"300 K": 3e+20, "600 K": 1e+21, "900 K": 1e+21}, "seebeck_coefficient_at_that_power_factor_microvolt_per_K": {"300 K": -167, "600 K": -153, "900 K": -204}, "gap_of_these_bands_eV": 2.97}, "structure": {"cell": {"a": 13.426, "b": 5.235, "c": 5.733, "beta": 106.05}, "sites": [["Sc", "4c", 0.25, 0.25, 0], ["In", "4e", 0, 0.2521, 0.25], ["F", "8f", 0.1078, 0.1024, 0.9403], ["F", "8f", 0.2084, 0.4564, 0.6865]], "relaxed_in": "r²SCAN", "starting_structure": "a calculated one from the Alexandria database"}, "ground_state": {"method": "r²SCAN", "program": "dft", "energy_above_hull_meV_per_atom": 16, "magnetic_order": "none"}, "notes_on_the_results": {"notes": ["The bands have a gap of 2.97 eV, against a gap of 2.98 eV without spin–orbit coupling.", "Within 0.3 eV of their bottom, the conduction bands have minima at Γ (one valley), at the zone-boundary point k = (1, 0, 0) (one valley, 0.16 eV higher), at a point near k = (0.39, 0.53, −0.36) (2 valleys, 0.21 eV higher), at Γ (one valley, 0.23 eV higher) and further off at other points. Here k is in the reciprocal axes of the conventional cell. Valleys with a barrier of under 15 meV between them count as one.", "The values without an axis are for grains of all orientations side by side. In so low a symmetry the axes are the conductivity's principal ones, which are found anew at each doping and temperature. It can conduct under 5% as well along the third as it does at best, so the coefficient there is of little use.", "The highest power factor is sought among the dopings of 10¹⁷ to 10²¹ per cm³ that give the coefficient the carriers' own sign, and leave the Fermi level within 0.5 eV of the gap. At 600 and 900 K it is still rising at one of those limits."]}, "run_times": {"this_property": ["r²SCAN+SOC single point with band energies, 3 runs (12 atoms, 48 k-points): from 7 s (bands at 34 k-points) to 15 s (bands at 136 k-points) on 16 vCPUs (AMD EPYC), summing to 31 s.", "BoltzTraP2, band interpolation and Boltzmann transport (12 atoms, 10 bands, 216 irreducible k-points): 8 s on 4 vCPUs (Intel Xeon).", "BoltzTraP2, band interpolation and search for valleys (12 atoms, 10 bands, 216 irreducible k-points): 5 s on 4 vCPUs (Intel Xeon).", "Together these used 9.1 vCPU-minutes."]}}